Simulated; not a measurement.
{"formula": "NaV(AsO4)(CO3)", "space_group": "P2_1", "property": "relaxed structure and formation energy", "method": {"name": "r²SCAN+U (U = 1 eV on V)", "program": "dft", "known_error": "On oxides and halides with a U in our tests, it missed measured formation enthalpies by 0.03 eV per atom and volumes by 1% on average. Its competing phases and elements may have used any of our builds. Put on one zero, their energies agreed within 0.13 meV per atom in nine of ten, but about one magnetic run in fifty ended in another state."}, "notes": ["The hull is built from a list of measured and predicted phases of these elements, in the same method. Most of those were relaxed by a learned potential and then loosely by DFT, which in a few left the potential's cell as it was.", "The energies of the metals with a U, and of O₂, F₂ and Cl₂, each have a shift that is fitted to measured formation enthalpies.", "A label such as O1 counts that element's sites, in the structure's order.", "In our tests on six oxides and oxyhalides of Ti or V with one d electron, the gap in r²SCAN with a U was 0.1 to 0.7 eV too narrow in three, but about 0.8 too wide in the three whose measured gaps are only 0.1 to 0.2 eV.", "r²SCAN+U can choose the wrong magnetic order, or give one to a crystal that really has none.", "A U can give moments to a compound with one d electron that really has none, as it does the metal SrVO₃, and VO₂, whose ions really pair."], "caution": "Some of these results are doubtful; see the notes after them.", "values": {"formation_energy_eV_per_atom": -1.822, "energy_above_hull_meV_per_atom": 80, "band_gap_eV": 1.65, "gap_is_direct": false, "least_direct_gap_eV": 1.72, "density_g_per_cm3": 2.97, "volume_Å3_per_atom": 13.85, "magnetic_order": "ferromagnetic", "kind_of_order_is_decided_in_this_method": false, "net_moment_μB_per_formula_unit": 1.0, "dimensions_of_bonding": 3, "is_polar": true, "nearest_neighbours_Å": {"C–O": 1.22, "As–O": 1.67, "V–O": 1.78, "Na–O": 2.29}, "neighbours": {"Na": "6 O (5 at 2.29 to 2.51 and 1 at 3.06 Å) [1 more O at 3.25 Å]", "V": "6 O at 1.78 to 2.01 Å [VO₆ octahedron, uneven bonds, angles 68 to 103°]", "C": "3 O (1 at 1.22, 1 at 1.32 and 1 at 1.33 Å)", "As": "4 O (2 at 1.67, 1 at 1.68 and 1 at 1.72 Å) [AsO₄ tetrahedron, angles 102 to 114°]", "O1 and O7": "1 C at 1.32 to 1.33 Å, 1 V at 1.93 to 1.94 Å (C–O–V 91°) and 1 Na at 2.35 to 2.40 Å", "O2 and O3": "1 As at 1.67 Å, 1 V at 1.97 to 1.98 Å (As–O–V 139 to 141°) and 1 Na at 2.47 to 2.51 Å", "O4": "1 As at 1.72 Å and 1 V at 1.78 Å (As–O–V 145°)", "O5": "1 C at 1.22 Å and 1 Na at 2.29 Å", "O6": "1 As at 1.68 Å, 1 V at 2.01 Å (As–O–V 130°) and 1 Na at 3.06 Å"}, "shortest_distances_of_other_pairs_Å": {"Na–C": 3.0, "Na–V": 3.13}, "lowest_mixture_of_other_formulas": [{"formula": "NaVO(AsO4)", "space_group": "P2_1/c", "share_of_atoms": 0.727, "formation_energy_eV_per_atom": -2.068, "structure_is_from": "the Materials Project"}, {"formula": "CO2", "space_group": "Pa-3", "share_of_atoms": 0.273, "formation_energy_eV_per_atom": -1.463, "structure_is_from": "the Materials Project"}], "energy_above_that_mixture_meV_per_atom": 80}, "structure": {"cell": {"a": 5.345, "b": 6.387, "c": 8.935, "beta": 87.67}, "sites": [["Na", "2a", 0.179, 0, 0.3017], ["V", "2a", 0.2321, 0.791, 0.8256], ["C", "2a", 0.3545, 0.7643, 0.5682], ["As", "2a", 0.2948, 0.2834, 0.9413], ["O", "2a", 0.1192, 0.766, 0.6241], ["O", "2a", 0.1188, 0.2669, 0.0995], ["O", "2a", 0.2177, 0.4812, 0.83], ["O", "2a", 0.2336, 0.0698, 0.8322], ["O", "2a", 0.415, 0.7745, 0.4356], ["O", "2a", 0.3988, 0.7786, 0.0228], ["O", "2a", 0.5089, 0.7565, 0.6802]], "relaxed_in": "r²SCAN+U (U = 1 eV on V)", "before_relaxation": {"source": "a calculated one from the Materials Project", "space_group": "P2_1", "cell": {"a": 5.514, "b": 6.506, "c": 9.454, "beta": 93.25}, "sites": [["Na", "2a", 0.2245, 0, 0.2967], ["V", "2a", 0.2106, 0.775, 0.8338], ["C", "2a", 0.2846, 0.7489, 0.5851], ["As", "2a", 0.2804, 0.2684, 0.9443], ["O", "2a", 0.0649, 0.7512, 0.6396], ["O", "2a", 0.1254, 0.2527, 0.0946], ["O", "2a", 0.1951, 0.4659, 0.8337], ["O", "2a", 0.2095, 0.0567, 0.8366], ["O", "2a", 0.3232, 0.7563, 0.4586], ["O", "2a", 0.4112, 0.7618, 0.018], ["O", "2a", 0.4561, 0.7416, 0.6918]]}}, "notes_on_the_results": {"notes": ["DFT reaches this structure both by itself and after a learned potential has taken the relaxation's first steps. No distortion of lower symmetry was looked for, except any that an order of spins or orbitals brings, so the crystal may be unstable against one.", "Another state ties with parallel spins, which are shown by convention.", "The crystal's relaxation moved far from the starting structure.", "Through its 6 O, Na shares a face with 1 V, and corners with 2 V, 3 C and 3 As. Through its 6 O, V shares a face with 1 Na, an edge with 1 C, and corners with 2 Na and 4 As. Through its 3 O, C shares an edge with 1 V, and corners with 3 Na. Through its 4 O, As shares corners with 3 Na and 4 V.", "The formation energy is relative to bcc Na, V's fitted energy, graphite, black As (not its usual form) and O₂'s fitted energy.", "No other structure of this formula was found to lie lower.", "The magnetic order is undecided, since the lowest states are too close to rank with confidence.", "The gap depends on the order: in r²SCAN+U and on the same k-points, another state, with opposed spins and no net moment, has a gap that is 0.15 eV wider.", "Occupations of the d shells' natural orbitals, out of 1 for each spin, with U = 1 eV on V: V, majority 0.98, 0.33, 0.32, 0.23, 0.21 and minority 0.30, 0.29, 0.18, 0.17, 0.08.", "The electrons with a U may settle in several states, and this is the lowest that a search found in this cell.", "The band gap is indirect, from the zone-boundary point k = (0, 0, 0.5) to a point near k = (0.5, 0.2, 0.5). Both edges of the gap belong to the majority spin. The least direct gap within one spin lies at a point near k = (0, 0.31, 0.49). Here k is in the reciprocal axes of the conventional cell."]}, "run_times": {"relaxation_and_ground_state": ["The learned potential PET-OMat, first guess at the structure, which DFT may not use (22 atoms): 9 s on 4 vCPUs (AMD EPYC).", "r²SCAN+U single point, 11 runs (22 atoms): from 19 s (24 k-points, light settings) to 49 s (30 k-points, spin-polarised) on 4 vCPUs (Intel Xeon), summing to 7.6 min.", "r²SCAN+U single point, 19 runs (spin-polarised): from 7 s (44 atoms, 12 k-points, light settings) to 91 s (44 atoms, 72 k-points) on 16 vCPUs, summing to 8.0 min.", "r²SCAN+U search for the lowest filling of the orbitals, 3 runs (22 atoms, spin-polarised, light settings): from 46 s (12 k-points) to 2.2 min (8 k-points) on 4 vCPUs (Intel Xeon), summing to 5.1 min.", "r²SCAN+U relaxation, 6 runs (spin-polarised): from 15 s (22 atoms, 36 k-points, 2 steps) to 58 s (44 atoms, 18 k-points, 2 steps) on 16 vCPUs, summing to 3.4 min.", "r²SCAN+U single point with band energies, 3 runs (22 atoms, 144 k-points, spin-polarised): from 38 s (bands at 45 k-points) to 80 s (bands at 96 k-points) on 16 vCPUs (Intel Xeon), summing to 2.9 min.", "Together these used 4.6 vCPU-hours."]}}